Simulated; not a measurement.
{"formula": "Ti6PdIn", "space_group": "Pm-3", "property": "orbital make-up of the electronic states", "method": {"name": "r²SCAN, with Löwdin's projections of the states", "program": "our DFT code", "known_error": "In our tests on 61 crystals, our DFT code and VASP agreed within 0.05 eV on a centre and 1 point on a share nine times in ten, but another choice of orbitals often changes a share by 10 to 60% of itself, and typically moves a centre by 0.1 eV, or by 0.3 for an early metal's d and 0.7 for a metal's p."}, "notes": ["Our DFT code projects the states on free atoms' orbitals, made orthogonal by Löwdin's method, and our own script averages over energy, so counts and shares are approximate.", "A shell's centre is the mean energy of the middle 80% of its filled states, over all its element's atoms, and its marks are the means around their 10% and 90% points. Its count includes its share of the bonds, so a formally empty shell has one too.", "Energies are from the Fermi level, and states are counted down to −12 eV, or −17 for Ti 3d, In 5s and In 5p. A shell may have gaps between its marks, so its centre is a mean and needn't be a level. Weight in a distant band can pull a mark far out, and the centre too.", "Densities of states are of both spins, and are converged to about 5%, except beside narrow peaks and in dips. Those at the Fermi level are averaged over about 0.1 eV, so beside a steep edge they take in its tail.", "The rest of the states lies in shells that aren't named, such as most elements' outer s, or in no orbital, as between the atoms. Most metals' empty p shells aren't projected on, so their neighbours' counts and shares take in part of that weight.", "These states are calculated without spin–orbit coupling, which would split In 5p."], "caution": "The crystal's structure or ground state is in some doubt; see the notes after the results.", "values": {"filled_shells": {"Ti 3d": {"electrons_per_atom": 2.9, "centre_eV": -1.13, "lower_mark_eV": -3.4, "upper_mark_eV": -0.2}, "Pd 4d": {"electrons_per_atom": 9.1, "centre_eV": -3.73, "lower_mark_eV": -4.1, "upper_mark_eV": -2.6}, "In 5s": {"electrons_per_atom": 1.2, "centre_eV": -6.49, "lower_mark_eV": -7.4, "upper_mark_eV": -3.5}, "In 5p": {"electrons_per_atom": 2.8, "centre_eV": -2.51, "lower_mark_eV": -4.4, "upper_mark_eV": -0.9}}, "states_at_the_fermi_level_per_eV_per_atom": 1.05, "mean_states_per_eV_per_atom_in_ranges_from_the_fermi_level": {"−1.5 to 0 eV": 1.32, "−0.3 to 0 eV": 1.14, "0 to 0.3 eV": 0.88, "0 to 1.5 eV": 1.08}, "shares_at_the_fermi_level_percent": {"Ti 3d": 85, "In 5p": 2, "Pd 4d": 2, "the rest": 11}, "states_at_the_fermi_level_per_eV_per_atom_of_its_element": {"Ti 3d": 1.19, "Pd 4d": 0.15, "In 5s": 0.029, "In 5p": 0.2}}, "structure": {"cell": {"a": 5.143}, "sites": [["Ti", "6f", 0.2402, 0, 0.5], ["Pd", "1a", 0, 0, 0], ["In", "1b", 0.5, 0.5, 0.5]], "relaxed_in": "r²SCAN", "starting_structure": "a calculated one from the Open Quantum Materials Database"}, "ground_state": {"method": "r²SCAN", "program": "our DFT code", "energy_above_hull_meV_per_atom": 24, "magnetic_order": "antiferromagnetic"}, "notes_on_the_results": {"notes": ["Within 1.5 eV of the Fermi level the density of states, per eV and atom and averaged over about 0.1 eV, is highest (1.78) at −0.85 eV. It stays above half of that from −1.48 to +0.18 eV. Within 1.5 eV of the Fermi level it is lowest (0.56) at the upper end of that range.", "The remaining notes are on the crystal's structure and ground state.", "DFT often gives a metal weak moments that the real one lacks, so this one's may not be real."]}, "run_times": {"this_property": ["Our DFT code, r²SCAN single point with density of states (16 atoms, 6×6×6 k-mesh, 11×11×11 k-mesh for the density of states, spin-polarised): 69 s on 16 vCPUs (AMD EPYC)."]}}